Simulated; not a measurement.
{"formula": "CaRu2B6", "space_group": "Immm", "property": "optical response and colour of a metal", "method": {"name": "r²SCAN", "program": "dft", "known_error": "In our tests on 21 metals, its reflectance near 633 nm missed the measured one by 4 percentage points in the median, but by 19 to 28 in copper, TiN and AuAl₂, and in an earlier test by 38 in VN."}, "notes": ["The spectrum is that of independent particles, without local fields or spin–orbit coupling. The free electrons' damping isn't calculated, but taken as 0.1 eV. The transitions between bands are smeared by 0.1 eV, and their lifetimes, which would smooth peaks and dips, are left out.", "A reflectance is a flat surface's at normal incidence, and the colour is that of its mirror reflection in daylight. They and ε are means over polarisations. The film is free-standing and has that mean ε, and the sunlight is AM1.5G. The sphere is far smaller than the wavelength, and a value for a range is a mean over photon energy.", "The lowest plasmon is taken as the first energy at which ε₁ rises through zero with an ε₂ under 2, or under 5 if that zero is sharp. The strongest peak of energy loss can lie far higher. Over 8 eV ε₁ often grazes zero, so the plasmon can be many eV wide, and another zero could have counted. Its energy hasn't been tested against measurement."], "structure": {"cell": {"a": 3.177, "b": 6.673, "c": 8.415}, "sites": [["Ca", "2a", 0, 0, 0], ["Ru", "4j", 0.5, 0, 0.3365], ["B", "4h", 0, 0.1445, 0.5], ["B", "8l", 0, 0.2404, 0.3091]], "relaxed_in": "r²SCAN", "starting_structure": "a calculated one from the Alexandria database"}, "values": {"unscreened_plasma_energy_of_free_electrons_eV": 3.49, "least_unscreened_plasma_energy_over_polarisations_eV": 2.98, "polarisation_of_plasmon_and_onset": "along a", "lowest_plasmon_eV": 20.68, "interband_onset_eV": null, "reflectance_percent": {"450 nm": 41, "550 nm": 51, "633 nm": 54, "650 nm": 54}, "permittivity_at_633_nm": {"ε1": 0.48, "ε2": 19}, "interband_ε2": {"0.5 eV": 46, "0.75 eV": 44, "1 eV": 41, "1.25 eV": 29, "1.5 eV": 22, "2 eV": 19, "3 eV": 9.7, "5 eV": 10}, "colour_CIELAB": {"L*": 77, "a*": 0, "b*": 10, "C*": 10}, "sunlight_absorbed_by_an_opaque_piece_percent": 45, "daylight_through_a_10_nm_film_percent": 29, "width_of_hyperbolic_range_eV": 0.0, "absorption_of_a_small_sphere_in_water_um2_per_um3": {"400 to 700 nm": 19, "700 to 1350 nm": 5.7}, "mean_interband_ε2_from_800_to_2500_nm": 36}, "ground_state": {"method": "r²SCAN", "program": "dft", "energy_above_hull_meV_per_atom": 100, "magnetic_order": "none"}, "notes_on_the_results": {"notes": ["The free electrons' plasma energy is 3.49 eV (3.8 along a, 3.0 along b and 3.6 along c). The plasmon is given for light polarised along a, where the crystal conducts best. That polarisation's ε₁ first rises through zero at 2.25 eV, but with an ε₂ of 9.1 that is too damped to count as a plasmon. The lowest zero that is sharp, or has little loss, is the plasmon at 20.68 eV. By axis, the lowest plasmons are: none under 8 eV (a zero at 2.25 eV is too damped) along a, 7.89 eV (a zero at 0.39 eV is too damped) along b and none under 8 eV (a zero at 0.61 eV is too damped) along c.", "Up to 8 eV, the mean ε₂ of the transitions between bands has a local peak of 11 at 4.8 eV. For light polarised along a, the ε₂ of the transitions between bands is already over 1 at 0.3 eV, the lowest energy that is looked at, so no onset is given. A clear window, in which it stays under 1 just above the plasmon, is looked for only where the plasmon lies under 5 eV.", "At 633 nm, by axis, ε is −2.1 + 12i along a, −4.5 + 19i along b and 8.1 + 26i along c. Depending on the polarisation, it reflects 49% along a, 58% along b and 54% along c, a contrast of 9 points.", "The absorption of a small sphere of it in water has no strong, clear peak between 0.5 and 5 eV, but rises to 43 μm² per μm³ by 5 eV. The sphere's plasmon needs ε₁ near −3.5 and a small ε₂.", "From 6.51 eV to 8 eV, the highest that is looked at, ε₁ is negative for one polarisation and positive for another, and that is the widest of several such stretches. But to count as hyperbolic it has to be larger in size than ε₂ in both, and no such range is 0.05 eV wide. Within that stretch it comes nearest at 7.08 eV, where ε is −1.8 + 7.2i along a, −2.4 + 7.0i along b and 1.9 + 4.9i along c."]}, "run_times": {"this_property": ["r²SCAN single point with independent-particle optics (9 atoms, 675 k-points, 77 bands, k·p interpolation between the k-points): 94 s on 4 vCPUs (Intel Xeon)."]}}